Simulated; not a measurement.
{"formula": "Au2Ga2SeS3", "space_group": "C2", "property": "Pockels effect", "method": {"name": "r²SCAN perturbation theory for χ⁽²⁾, the Raman tensors, the Born charges and the vibrations at Γ, in a clamped cell at 0 K and at low optical frequency", "program": "The DFT code, with our own scripts for combining those by Veithen, Gonze and Ghosez's formula", "known_error": "In our tests of χ⁽²⁾, from which the electrons' part follows, on 17 crystals with gaps over 1.5 eV in r²SCAN, a main entry was typically 15% from the one measured with infrared light and at worst 3 times it, in NaNO₂, and small entries were far rougher."}, "notes": ["The electrons' response keeps r²SCAN's own gap, which is about 1.6 eV on its k-mesh, though a mesh can miss the band edges. The electrons' part of r doesn't rest on the vibrations, and is given for its own best directions.", "Here x lies along a, and z is normal to a and b.", "The values leave out spin–orbit coupling.", "The remaining notes are on the crystal's structure and ground state.", "The gap in r²SCAN is typically 20 to 30% too narrow, by our tests."], "caution": "The crystal's structure or ground state is in some doubt; see the notes after the results.", "structure": {"cell": {"a": 11.55, "b": 5.893, "c": 5.973, "beta": 118.02}, "sites": [["Au", "4c", 0.1381, 0, 0.9111], ["Ga", "4c", 0.1252, 0.6485, 0.3645], ["Se", "2a", 0, 0.4197, 0], ["S", "2b", 0, 0.8687, 0.5], ["S", "4c", 0.2265, 0.3803, 0.6779]], "relaxed_in": "r²SCAN", "starting_structure": "a calculated one from the Open Quantum Materials Database"}, "values": {"largest_r_pm_per_V": null, "largest_n3r_pm_per_V": null, "largest_n3r_over_the_permittivity_along_the_field_pm_per_V": null, "largest_electrons_part_pm_per_V": 2.52, "refractive_indices_for_light_polarised": {"at θ = 85° from z and φ = 180° from x": 2.502, "along b": 2.699, "at θ = 5° from z and φ = 0° from x": 3.026}}, "ground_state": {"method": "r²SCAN", "program": "dft", "energy_above_hull_meV_per_atom": 100, "magnetic_order": "none"}, "notes_on_the_results": {"notes": ["No r is given. A polar vibration, at 12i cm⁻¹, is too near zero to tell whether the crystal would distort, since for such a vibration a real frequency under 20 cm⁻¹ can't be told from an imaginary one. That vibration's kinetic energy is 92% Au.", "The remaining notes are on the crystal's structure and ground state.", "The crystal's relaxation moved far from the starting structure."]}, "run_times": {"this_property": ["r²SCAN DFPT Raman tensors and χ⁽²⁾ with their ground state (8 atoms, 4×4×4 k-mesh, 8×8×8 k-mesh for the density and further k-points of its own for the field's response): 7.3 min on 16 vCPUs (Intel Xeon).", "r²SCAN DFPT Γ-point phonons, permittivity and Born charges with their ground state (8 atoms, 96 k-points, 216-point k-mesh for the density and further k-points of its own for the field's response): 49 s on 16 vCPUs (AMD EPYC).", "r²SCAN DFPT Γ-point phonons with their ground state (8 atoms, 300 k-points): 92 s on 16 vCPUs (Intel Xeon).", "Together these used 2.6 vCPU-hours."]}}